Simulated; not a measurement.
{"formula": "Eu3Ga2P4", "space_group": "C2/c", "property": "electric field gradients and quadrupole couplings", "method": {"name": "r²SCAN", "program": "dft", "known_error": "In our tests on 74 crystals, none a known magnet or with a U, 83 quadrupole couplings lay typically 10% from the measured ones, but small ones can be far off, and in four salts with nearly degenerate d orbitals Fe's Mössbauer splittings were mostly 1.6 to 3 times too large."}, "notes": ["The gradients are for atoms at rest. Vzz is the tensor's principal value of largest size. A coupling is the size of eQVzz/h, for the isotope's tabulated quadrupole moment Q (Stone, IAEA, INDC(NDS)-0833, 2021). A site's number counts its element's sites in the structure's order.", "Spin–orbit coupling is left out, which can move the gradients at and beside Eu. In our tests it moved some heavy elements' by next to nothing, and Bi's in Bi₂Se₃ by over half.", "We haven't compared a gradient at Eu with measurement, so the known error doesn't cover it.", "The gradients are those of the magnetic state, whose order, uneven filling of the orbitals or slight distortion can give a site a gradient or an asymmetry that the structure's symmetry forbids. Where it makes a site's atoms differ, the largest is given. An NQR line leaves out the hyperfine field of that order, which would split it.", "The remaining notes are on the crystal's structure and ground state.", "r²SCAN can make the volume of a compound of divalent Eu 5% too small.", "r²SCAN can choose the wrong magnetic order in a metal."], "caution": "Some of these results are doubtful; see the notes after them.", "structure": {"cell": {"a": 12.906, "b": 10.056, "c": 6.53, "beta": 90.76}, "sites": [["Eu", "4e", 0, 0.1005, 0.25], ["Eu", "8f", 0.1212, 0.373, 0.9688], ["Ga", "8f", 0.2033, 0.1215, 0.5887], ["P", "8f", 0.116, 0.3253, 0.4769], ["P", "8f", 0.1558, 0.0855, 0.9339]], "relaxed_in": "r²SCAN", "starting_structure": "a measured one from the Crystallography Open Database"}, "values": {"sites": {"Eu1": {"Vzz_1e21_V_per_m2": -3.4, "asymmetry": 0.83, "isotope": "151Eu", "quadrupole_coupling_size_MHz": 74.2, "highest_NQR_line_MHz": 20.2}, "Eu2": {"Vzz_1e21_V_per_m2": 7.68, "asymmetry": 0.22, "isotope": "151Eu", "quadrupole_coupling_size_MHz": 168, "highest_NQR_line_MHz": 49.8}, "Ga": {"Vzz_1e21_V_per_m2": 1.25, "asymmetry": 0.87, "Vzz_axis": "at 70° to its shortest bond (to P)", "isotope": "69Ga", "quadrupole_coupling_size_MHz": 5.16, "highest_NQR_line_MHz": 2.89}, "P1": {"Vzz_1e21_V_per_m2": -4.71, "asymmetry": 0.16}, "P2": {"Vzz_1e21_V_per_m2": 5.82, "asymmetry": 0.79}}}, "ground_state": {"method": "r²SCAN", "program": "dft", "energy_above_hull_meV_per_atom": 5, "magnetic_order": "ferromagnetic"}, "notes_on_the_results": {"notes": ["By Löwdin's projections, Ga's p orbital along the axis of Vzz holds 0.65 electrons, and the two across it 0.63 each on average. These counts move charge from anions to cations, so they compare only between sites with like neighbours, and to about 0.03 electron. In our tests an imbalance of under 0.2 electron followed the gradient poorly.", "At Eu1, Eu2, P1 and P2, a coarser mesh of k-points may change the gradient by up to a quarter, or by 0.04 × 10²¹ V/m² where it is small.", "Where the asymmetry is near 1, Vzz's sign and axis say little.", "The remaining notes are on the crystal's structure and ground state.", "The crystal lies 5 meV per atom above another structure of this formula, one built by analogy with a form of Eu₃In₂P₄, in space group Pnnm.", "r²SCAN puts europium's filled 4f states too high, which often closes a gap, and then makes its magnetic order unreliable. In that functional the crystal's electrons nearly fill whole bands, so the real one may well be a semiconductor."]}, "run_times": {"this_property": ["r²SCAN single point with electric field gradients, 2 runs (18 atoms, spin-polarised): 2.5 min (200 k-points) and 3.1 min (480 k-points) on 16 vCPUs (AMD EPYC).", "r²SCAN single point (18 atoms, 216 k-points, spin-polarised): 1.9 min on 16 vCPUs (AMD EPYC).", "Together these used 2.0 vCPU-hours."]}}